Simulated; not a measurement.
{"formula": "CoSe2", "space_group": "Pa-3", "property": "relaxed structure and ground state", "method": {"name": "PBE+D3", "program": "dft", "in_general": "The crystal is relaxed with density functional theory in a plane-wave PAW code, using PBE+D3, with spin. That is PBE, a GGA functional, with the D3(BJ) correction for dispersion forces. DFT starts from a learned potential's guess (PET-MAD or PET-OMat) where that lies near the starting structure, and from the starting structure too where the guess goes far. A few collinear magnetic orders are tried wherever a moment survives, and the relaxation keeps the starting symmetry unless such an order lowers it. All this is at 0 K, for perfectly ordered crystals, without zero-point energy, spin–orbit coupling or a Hubbard U.", "caveats": ["The ground state's runs didn't search the filling of the open d or f shell, so a state of lower energy, perhaps with a gap, may have been missed."]}, "caution": "Some of these results are doubtful; see the notes after them.", "values": {"volume_Å3_per_atom": 16.02, "density_g_per_cm3": 7.49, "formation_energy_eV_per_atom": -0.359, "band_gap_eV": 0.0, "magnetic_order": "ferromagnetic", "net_spin_moment_μB_per_formula_unit": 0.75, "largest_atomic_spin_moment_μB": 0.68}, "structure": {"cell": {"a": 5.772}, "sites": [["Co", "4a", 0, 0, 0], ["Se", "8c", 0.373, 0.373, 0.373]], "relaxed_in": "PBE+D3", "starting_structure": "a measured one from the Crystallography Open Database", "before_relaxation": {"space_group": "Pa-3", "cell": {"a": 5.859}, "sites": [["Co", "4a", 0, 0, 0], ["Se", "8c", 0.3795, 0.3795, 0.3795]]}}, "measured": ["Measured at an unlisted temperature: a = 5.859 Å (Acta Chemica Scandinavica, 1969; COD 9012536). The relaxed volume is 4.4% smaller. In the measured cell, the relaxed fractional coordinates put every atom within 0.07 Å of its measured place."], "notes_on_the_results": {"notes": ["Relaxed CoSe₂: space group Pa-3, 12 atoms in the primitive cell, 16.02 Å³ per atom, 7.49 g/cm³", "Neighbours: Co has 6 Se at 2.39 Å [CoSe₆ octahedron, angles 85 to 95°]. Se has 3 Co at 2.39 Å and 1 Se at 2.54 Å.", "Formation energy: −0.359 eV per atom, from ferromagnetic hcp Co (space group P6_3/mmc) and trigonal Se (space group P3_121).", "Magnetism: undecided, since the lowest states are too close to rank with confidence. One has no moments, and the results here are for another, which is ferromagnetic, with a net moment of 0.75 μB per formula unit (μ₀M = 0.181 T). The moments within atomic spheres, whose radii are about 0.4 of each atom's shortest bond and so grow with it, are Co 0.68 μB. DFT often gives a metal weak moments that the real one lacks, so these may not be real.", "This is the lowest state found from 13 collinear starts. On the structure relaxed from parallel spins, rougher runs with fewer k-points give the states these energies in meV per Co: parallel, 0; parallel (0.1 μB on Co), +1.9; no moments, +2.6. With each relaxed and with the full k-points, the best other state lies 4.0 meV per Co higher.", "The Co ions lie on a symmetry axis with their d level partly filled, and no run started from a Jahn–Teller distortion that alternates from ion to ion. So PBE+D3 could have missed a gap that needs such a distortion, or an order of the orbitals or charges.", "Band gap (PBE+D3): none, so it is a metal. The density of states at the Fermi level, averaged over about 0.1 eV, is 0.83 per eV per atom. Its spin polarisation is 12%, in favour of the minority spin."]}, "run_times": {"this_calculation": ["PBE+D3 single point, 14 runs: from 5 s (12 atoms, 54 k-points, spin-polarised) to 48 s (24 atoms, 64 k-points, spin-polarised, light settings) on 4 vCPUs, summing to 4.5 min.", "PBE+D3 single point, 6 runs (spin-polarised, light settings): from 9 s (12 atoms, 250 k-points) to 36 s (24 atoms, 128 k-points) on 16 vCPUs, summing to 2.3 min.", "PBE+D3 relaxation, 2 runs (12 atoms, 250 k-points, spin-polarised): 8 s (5 steps) and 9 s (2 steps) on 16 vCPUs.", "PBE+D3 relaxation (12 atoms, 250 k-points, 5 steps): 12 s on 4 vCPUs (AMD EPYC).", "PBE+D3 single point (12 atoms, 128 k-points, spin-polarised, light settings): 44 s on 4 vCPUs (Intel Xeon).", "PBE+D3 single point with band energies (12 atoms, 432 k-points, bands at 69 k-points, spin-polarised): 11 s on 16 vCPUs (AMD EPYC).", "s-dftd3, D3 dispersion energies at several volumes (12 atoms): 1 s on 4 vCPUs (Intel Xeon).", "Together these used 66 vCPU-minutes."]}}